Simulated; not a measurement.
{"formula": "Sr6CaH12", "space_group": "R-3", "property": "Bader charges", "method": {"name": "r²SCAN, with Bader's analysis of the density", "program": "our DFT code", "known_error": "In our tests on over 100 crystals, our DFT code's and VASP's mean charges of an element differed by 0.01 e in the median, and by about 0.3 e at most, in perchlorates, where our DFT code's match a calculation with all the electrons."}, "notes": ["A Bader charge is not an oxidation state: in a salt it's usually smaller, and in an alloy it also counts how the atoms share the space.", "Our own script averages the atoms' charges, and gives any maximum of the density on a bond between two like atoms of a non-metal or metalloid to those atoms.", "Electrons between the atoms, as in an electride, count as an atom's unless the density has a maximum there."], "caution": "The crystal's structure or ground state is in some doubt; see the notes after the results.", "structure": {"cell": {"a": 10.827, "c": 10.088}, "sites": [["Sr", "18f", 0.0522, 0.25, 0.6563], ["Ca", "3a", 0, 0, 0], ["H", "18f", 0.0439, 0.2393, 0.4087], ["H", "18f", 0.045, 0.2148, 0.9042]], "relaxed_in": "r²SCAN", "starting_structure": "a calculated one from the Alexandria database"}, "values": {"mean_charges_e": {"Sr": 1.42, "Ca": 1.43, "H": -0.82}, "mean_basin_volumes_Å3": {"Sr": 21.8, "Ca": 16.4, "H": 15.9}, "electrons_outside_the_atoms_per_formula_unit": 0.1}, "ground_state": {"method": "r²SCAN", "program": "our DFT code", "energy_above_hull_meV_per_atom": 60, "magnetic_order": "ferromagnetic"}, "notes_on_the_results": {"notes": ["The density has maxima away from the nuclei, whose 0.10 electrons per formula unit belong to no atom.", "The remaining notes are on the crystal's structure and ground state.", "DFT often gives a metal weak moments that the real one lacks, so this one's may not be real.", "The ground state's Fermi level lies about 0.6 eV above a gap of about 2.3 eV, with 2 electrons between them for every 19 atoms."]}, "run_times": {"this_property": ["Our DFT code, r²SCAN single point with Bader charges (19 atoms, 275 k-points, spin-polarised): 49 s on 16 vCPUs (Intel Xeon)."]}}